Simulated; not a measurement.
{"formula": "SrRuO3", "space_group": "C222_1", "property": "piezoelectric response", "method": {"name": "PBEsol+U (U = 3.5 eV on Ru), from the Berry phases and stresses of strained cells, the Born charges and the vibrations at Γ, at 0 K", "program": "dft", "known_error": "In our tests of r²SCAN on three crystals like wurtzite, d₃₃ was 2 to 20% from the measured one, and a soft crystal's coefficients, or those whose electrons' and atoms' parts largely cancel, can be much further off; none of those tests was on a magnet or was in PBEsol+U."}, "notes": ["HSE06, or a U, can also open a gap in a crystal that is really a metal, and an insulator's response then doesn't apply to it.", "The remaining notes are on the crystal's structure and ground state.", "Without a U, r²SCAN can turn an insulating oxide or halide with moments into a metal.", "r²SCAN can give a metal moments that are too large, or that the real one lacks, and can choose the wrong order."], "caution": "Some of these results are doubtful; see the notes after them.", "values": {"largest_longitudinal_e_C_per_m2": null, "largest_longitudinal_d_pC_per_N": null, "largest_shear_d_pC_per_N": null, "size_of_hydrostatic_d_pC_per_N": null, "largest_longitudinal_g_mV_m_per_N": null, "largest_thickness_coupling_k2_percent": null, "largest_shear_thickness_coupling_k2_percent": null, "largest_clamped_film_e31f_C_per_m2": null, "largest_harvesting_figure_GPa": null, "e_C_per_m2": null, "d_pC_per_N": null}, "structure": {"cell": {"a": 5.597, "b": 9.635, "c": 9.388}, "sites": [["Sr", "4a", 0.0328, 0, 0], ["Sr", "4b", 0, 0.3454, 0.25], ["Ru", "8c", 0.0365, 0.3309, 0.8828], ["O", "4a", 0.5765, 0, 0], ["O", "4b", 0, 0.8308, 0.25], ["O", "8c", 0.1731, 0.2492, 0.4723], ["O", "8c", 0.2368, 0.4104, 0.7231]], "relaxed_in": "r²SCAN", "starting_structure": "a calculated one from the Open Quantum Materials Database"}, "ground_state": {"method": "r²SCAN", "program": "dft", "energy_above_hull_meV_per_atom": 27, "magnetic_order": "antiferromagnetic"}, "notes_on_the_results": {"notes": ["No reliable coefficients were found. In r²SCAN the gap is under 0.3 eV, so the crystal was relaxed again in PBEsol+U, with a U of 3.5 eV on Ru. These results are for that crystal, and the structure that is given is the one from which it began. The new cell is 0.2% smaller, and its gap on the k-mesh is 0.36 eV. A vibration at Γ is imaginary, at 46i cm⁻¹, so in PBEsol+U the crystal would distort, unless zero-point motion or heat holds it. The response to a strain is given only at a minimum. That vibration's kinetic energy is 53% O, 25% Sr and 22% Ru. Moving the atoms along the vibration at 46i cm⁻¹ would lower the space group to P2_1.", "The crystal has no gap in r²SCAN, and a separate run found one of 0.70 eV in HSE06.", "The remaining notes are on the crystal's structure and ground state.", "The crystal lies 27 meV per atom above another structure of this formula, one from the Materials Project in space group Pnma.", "The ground state leaves out spin–orbit coupling, which is strong on Ru, and can change or remove the moments, and with them the order and any gap."]}, "run_times": {"this_property": ["PBEsol+U single point, 12 runs (20 atoms, spin-polarised): from 15 s (24 k-points, light settings) to 36 s (48 k-points) on 4 vCPUs (AMD EPYC), summing to 4.9 min.", "PBEsol+U single point, 2 runs (20 atoms, spin-polarised): 21 s (144 k-points) and 31 s (192 k-points) on 16 vCPUs (AMD EPYC).", "PBEsol+U search for the lowest filling of the orbitals, 2 runs (20 atoms, 16 k-points, spin-polarised, light settings): 14 s to 3.5 min each on 4 vCPUs (AMD EPYC).", "PBEsol+U relaxation (20 atoms, 180 k-points, spin-polarised, 7 steps): 59 s on 16 vCPUs (AMD EPYC).", "PBEsol+U single point with band energies, 2 runs (20 atoms, 144 k-points, spin-polarised): 32 s (bands at 44 k-points) and 56 s (bands at 166 k-points) on 16 vCPUs (AMD EPYC).", "PBEsol+U DFPT Γ-point phonons, permittivity and Born charges with their ground state (20 atoms, 144 k-points, 576-point k-mesh for the field's response in a reduced basis, spin-polarised): 39 min on 32 vCPUs (AMD EPYC).", "Together these used 23 vCPU-hours."]}}